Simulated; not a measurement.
{"formula": "NaCuF5", "space_group": "C2/c", "property": "a calculation that gave no result", "of": {"calculation": "a fit to the energies of spin orders", "settings": {"transition": "Néel"}}, "method": {"name": "a fit to the energies of spin orders, for the crystal as relaxed in r²SCAN", "program": "The DFT code for the ground state"}, "notes": ["The remaining notes are on the crystal's structure and ground state.", "r²SCAN can choose the wrong magnetic order, or give one to a crystal that really has none."], "caution": "Some of these results are doubtful; see the notes after them.", "structure": {"cell": {"a": 8.756, "b": 6.063, "c": 7.594, "beta": 115.1}, "sites": [["Na", "4e", 0, 0.4663, 0.25], ["Cu", "4a", 0, 0, 0], ["F", "4e", 0, 0.0501, 0.25], ["F", "8f", 0.0456, 0.284, -0.0031], ["F", "8f", 0.2154, 0.0625, 0.6136]], "relaxed_in": "r²SCAN", "starting_structure": "a calculated one from the Alexandria database"}, "ground_state": {"method": "r²SCAN", "program": "dft", "energy_above_hull_meV_per_atom": 30, "magnetic_order": "antiferromagnetic"}, "notes_on_the_results": {"notes": ["Those differ slightly, which adds to the error of any difference between the runs, and can by itself fail a check.", "The calculation in r²SCAN gave no ordering temperature. The couplings were to be fitted to the energies of collinear orders. 16 runs were made, in cells of up to 28 atoms, of which 9 are left out, for moments that changed their sizes or directions. The k-meshes have 30 to 63 points. That leaves too few to fix the couplings, so there are no values. Spins that turn over or change size with their order don't follow a Heisenberg model.", "The remaining notes are on the crystal's structure and ground state.", "Without a U, the gap in r²SCAN of a compound with moments on an open d shell can be several times too narrow."]}, "run_times": {"this_calculation": ["r²SCAN single point, 18 runs (spin-polarised): from 8 s (14 atoms, 63 k-points) to 30 s (28 atoms, 30 k-points) on 16 vCPUs (Intel Xeon), summing to 5.4 min.", "r²SCAN single point (14 atoms, 63 k-points, spin-polarised): 19 s on 4 vCPUs (Intel Xeon).", "r²SCAN single point, 4 runs (28 atoms, 30 k-points, spin-polarised): 55 to 72 s each on 16 vCPUs (Intel Xeon), summing to 4.1 min.", "Together these used 2.6 vCPU-hours."]}}